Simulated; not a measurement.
{"title": "HF splitting its H–F bond, from starts over Zr and O, on hydroxylated monoclinic ZrO₂(-111), with 4.5 bridging OH per nm²", "sort": "an etchant's dissociation", "process": "chemical etching, by neutral molecules or atoms in a vacuum, with no ions, light or solvent", "equation": "the surface + HF(g) → F (on 1 Zr) + H (on 1 O)", "notation": "A star marks an atom that is bound to the rest of the solid, a dot a dangling bond, and (g) one molecule or atom in the gas.", "surface": "hydroxylated monoclinic ZrO₂(-111), with 4.5 bridging OH per nm².", "molecules": ["HF, hydrogen fluoride"], "series": [{"series": "A molecule parts over two of the surface's atoms (the proton's relay: none; the surface: hydroxylated monoclinic ZrO₂(-111), with 4.5 bridging OH per nm²; the atoms to which its halves are drawn: Zr and O)", "what_changes": "the etchant", "here": "HF"}, {"series": "A molecule parts over two of the surface's atoms (the etchant: HF; the proton's relay: none; the atoms to which its halves are drawn: a cation and O)", "what_changes": "the surface and its site", "here": "hydroxylated monoclinic ZrO₂(-111), with 4.5 bridging OH per nm²; Zr and O"}], "method": {"slab": "The slab was cut from the bulk crystal, with 3 trilayers, of which the lowest is held. Water was split on it, at places that were sought with the learned potential PET-MAD and ranked in r²SCAN+rVV10. Its back has the same ending, which is held too. For this record DFT relaxed all but the 45 held atoms of the slab's 126 (Zr₃₆H₁₂O₇₈), in a periodic cell of 11.97 by 12.18 Å at 114° (1.33 nm²) that is 25 Å high. The cell's sides and the held atoms' places were set beforehand, with our DFT code, another plane-wave PAW code.", "dft": "Plane-wave PAW DFT in VASP 6.6.1, with a cutoff of 500 eV, the Γ point alone, Gaussian smearing of 0.01 eV and a dipole correction. Each gas is one molecule in a box, at the same cutoff. The PAW datasets are VASP's F_GW_new, H_GW, O_GW_new and Zr_sv_GW, whose projectors are applied in real space on slabs. Structures were converged on r²SCAN+rVV10's own forces, to 0.03 eV/Å unless a doubt says otherwise, by our optimiser, in which a learned potential only chooses the next point. Each energy is then a single point from a fresh start, with its total moment held at a whole number. Where a closed shell on a slab had orbitals that polarise easily, or a narrow gap, a start with opposed moments was tried too, and a triplet if that won, if the gap was narrow or, in r²SCAN+rVV10, if one atom had filled and empty levels close together. A molecule with a small gap was tried at other total moments. Other methods began from r²SCAN+rVV10's moments, and on a slab kept an open shell's total. The lowest state is given, and that search can miss a lower one. The values in HSE06-D3(BJ), rev-vdW-DF2 and RPBE are such single points on r²SCAN+rVV10's structures, and not those methods' own minima or saddles. RPBE has no dispersion term, so can put a state that dispersion binds, as it does a large adsorbed molecule, far too high. Short launches in RPBE start each run, seed its spins, and print the charges of r²SCAN+rVV10's orbitals, which they then hold still. Their energies and forces, of which VASP can warn, aren't used. HSE06's exact exchange is on VASP's coarser grid (PRECFOCK = Fast), which by an estimate puts about 1% of such cases off by 0.02 to 0.05 eV, or over 10% of a small value.", "search": "Paths were searched with the potential PET-MAD (PET-MAD-S 1.6, learned from r²SCAN without spin), with D3(BJ) added. From 4 choices of reacting atoms it relaxed 155 poses with the bonds half made, tried to climb from 5 of them to saddles, and drove the bonds from 16 other starts, and found 17 paths, repeats included. One of the lowest paths was then tried in DFT. A lower path, or another reaction altogether, may exist. Any barrier between the gas and the path's start wasn't searched for in DFT. Beside those counts, a second search from 26 new starts, with another learned potential, offered DFT two further paths.", "zero_point_terms": "They are harmonic, from the vibrations of 11 atoms at and around the reacting bonds, with all the others held. DFT's are from central differences of 0.03 Å, which soften the turning of an X–H, so that a free H₂'s or HF's reads up to about 200i cm⁻¹. "}, "known_errors": ["This sort of step hasn't been checked against measurements. Where 17 saddles from the same search were set against experiments, mostly for small molecules on silicon and metals, r²SCAN+rVV10's energy from the gas was off by 0.38 eV on average (70% of their mean size), and too low in 16. These checks, and any counts of repeated searches, are from calculations in our DFT code, another code. The quickest 26 of 28 steps that were searched afresh in both codes had the same sort of outcome, though in one a search found only a part of the path. Their r²SCAN+rVV10 barriers and other energies differed by a mean 0.018 eV (under 2%), and by at most 0.05 eV but for two reaction energies (0.13 and 0.28 eV), whose searches probably found different products. The other 2 weren't compared.", "In a random 44 steps with a whole barrier, a harder search from another seed moved that by a mean 0.04 eV (3%), and lowered no highest saddle by over 0.05 eV, but in two it found only a barrier 0.3 or 0.5 eV (5 or 48%) higher. Of eight with a partial or stray path, it lowered one by 1.05 eV (75% of those barriers' mean). Of 11 with no barrier, it gave a saddle in one. ", "Energies are electronic ones, extrapolated to no smearing, with no zero-point, thermal or entropy terms and no spin–orbit coupling. They hold for this slab and coverage, and the slab's size wasn't varied for this case."], "reacting_bonds": {"mechanism_searched": "The molecule's F is drawn towards Zr, but may end elsewhere. Its H is drawn towards O, but may end elsewhere.", "site_and_mechanism": "over two bonded atoms", "bonds_to_break": ["F127–H128"], "pairs_that_the_search_drew_together": ["Zr100–F127", "O109–H128"]}, "outcome": "No barrier was found along this path. DFT followed it downhill to the reacted state. It starts 0.13 eV below the reactants apart, with the gas's nearest atom 2.8 Å from one of the surface's. The gas can also stay whole, as the adsorbed complex, and the barrier from that is unknown.", "values": [{"quantity": "barrier from the path's start to its end", "definition": "No saddle was found, in r²SCAN+rVV10. The other methods didn't test that.", "eV": {"r²SCAN+rVV10": 0.0}}, {"quantity": "adsorption energy", "definition": "The energy of the adsorbed complex less that of the reactants apart. It's negative where the gas binds, before it reacts. Only places near the reacting sites were searched.", "eV": {"r²SCAN+rVV10": -0.99, "HSE06-D3(BJ)": -0.87, "rev-vdW-DF2": -0.87, "RPBE": -0.39}, "agreement": "The slab's 3 methods with dispersion agree on the sign, and span 0.12 eV, or 12% of r²SCAN+rVV10's value. RPBE, without dispersion, has the same sign as r²SCAN+rVV10.", "zero_point_term_to_add_eV": {"r²SCAN+rVV10": 0.07}}, {"quantity": "reaction energy", "definition": "The energy of the path's end less that of the reactants apart. It's negative where the step releases energy. The product is the minimum in which this path ends, and may not be the lowest.", "eV": {"r²SCAN+rVV10": -1.37, "HSE06-D3(BJ)": -1.33, "rev-vdW-DF2": -1.19, "RPBE": -0.74}, "agreement": "The slab's 3 methods with dispersion agree on the sign, and span 0.18 eV, or 13% of r²SCAN+rVV10's value. RPBE, without dispersion, has the same sign as r²SCAN+rVV10.", "zero_point_term_to_add_eV": {"r²SCAN+rVV10": 0.12}}, {"quantity": "reaction energy to the lowest product found", "definition": "The energy of the same bond's splitting, to the lowest product of a separate search over sites and conformers, which a learned potential proposed and DFT relaxed. No path to that product was calculated. This case's series take this value. Its route or site: over two bonded atoms. In it Zr100 is bonded to F127, O109, O113, O94, O79 and O89; O107 is bonded to H128, Zr103 and Zr97; F127 is bonded to Zr100; H128 is bonded to O107. The lowest product also has Zr100–O107 and Zr103–O119 parted, which its energy includes.", "eV": {"r²SCAN+rVV10": -1.48, "HSE06-D3(BJ)": -1.56, "rev-vdW-DF2": -1.3, "RPBE": -1.0}, "agreement": "The slab's 3 methods with dispersion agree on the sign, and span 0.26 eV, or 18% of r²SCAN+rVV10's value. RPBE, without dispersion, has the same sign as r²SCAN+rVV10."}], "states": {"about": "All of these are r²SCAN+rVV10's, unless a key names another method. An atom's number is its place in the cell, and a bonded neighbour is any atom within about 1.3 times the sum of the covalent radii, which at a saddle can be a mere contact. Energies count from the surface before the step, with any arriving gas far away. Stiff vibrations are the harmonic ones above 1300 cm⁻¹, of the atoms around the reacting bonds alone. A slab's gap and edges are those of the whole thin slab at its k-points, surface states and underside included, so they aren't the material's own. Where a molecule has no bound empty level, its LUMO is a state of its box. The dipole is the whole cell's, and is positive where its positive end is on top. Bader's charges are from VASP's smooth valence density, in basins that critic2 found, and in tests lay up to 0.23 e from those of our DFT code (about 6% of Si's, and 10% of H's). ", "in_order": [{"state": "the surface before the step", "is": "a minimum", "bonded_neighbours_Å": {"Zr100": "O79 1.98, O107 2.05, O94 2.09, O113 2.10, O109 2.21, O89 2.32", "O109": "Zr98 2.09, Zr100 2.21, Zr104 2.26"}, "bader_charges_e": {"Zr100": 2.63, "O109": -1.34}, "gap_eV": {"r²SCAN+rVV10": 4.43, "HSE06-D3(BJ)": 5.54}, "band_edges_from_the_vacuum_eV": {"r²SCAN+rVV10": {"highest_filled": -6.52, "lowest_empty": -2.1}, "HSE06-D3(BJ)": {"highest_filled": -7.23, "lowest_empty": -1.69}}, "dipole_e_Å": -0.01}, {"state": "the arriving gas", "is": "a molecule of HF", "lengths_Å": {"F127–H128": 0.92}, "stiff_vibrations_per_cm": [4055], "bonded_neighbours_Å": {"F127": "H128 0.92", "H128": "F127 0.92"}, "bader_charges_e": {"F127": -0.77, "H128": 0.77}, "homo_lumo_gap_eV": {"r²SCAN+rVV10": 9.72, "HSE06-D3(BJ)": 10.73}}, {"state": "the adsorbed complex", "is": "a minimum off the path, the lowest that was found with the gas whole, which may lie at another site", "energy_eV": -0.99, "lengths_Å": {"F127–H128": 1.02, "F127–Zr100": 2.38, "H128–O117": 1.44}, "stiff_vibrations_per_cm": [2238], "bonded_neighbours_Å": {"Zr100": "O79 2.02, O107 2.05, O113 2.11, O94 2.11, O109 2.22, O89 2.35, F127 2.38", "O117": "H123 0.97, Zr103 2.32, Zr91 2.36", "F127": "H128 1.02, Zr100 2.38", "H128": "F127 1.02"}, "bader_charges_e": {"Zr100": 2.68, "O117": -1.33, "F127": -0.81, "H128": 0.75, "sum over the atoms from the gas": -0.06}, "gap_eV": {"r²SCAN+rVV10": 4.43, "HSE06-D3(BJ)": 5.54}, "dipole_e_Å": -0.01}, {"state": "the path's start", "is": "no minimum, but the point from which DFT's free relaxation began, as the potential's search placed it", "energy_eV": -0.13, "lengths_Å": {"F127–H128": 0.92, "Zr100–F127": 4.04, "O109–H128": 2.82}}, {"state": "the path's end", "is": "a minimum", "energy_eV": -1.37, "lengths_Å": {"F127–H128": 1.7, "Zr100–F127": 2.02, "O109–H128": 0.99}, "stiff_vibrations_per_cm": [3350], "bonded_neighbours_Å": {"Zr100": "O107 1.99, O94 2.10, O79 2.12, O113 2.13, O89 2.30, O109 2.59, F127 2.02", "O109": "H128 0.99, Zr98 2.18, Zr104 2.44, Zr100 2.59", "F127": "Zr100 2.02", "H128": "O109 0.99"}, "bader_charges_e": {"Zr100": 2.69, "O109": -1.39, "F127": -0.76, "H128": 0.67, "sum over the atoms from the gas": -0.1}, "gap_eV": {"r²SCAN+rVV10": 4.42, "HSE06-D3(BJ)": 5.54}, "dipole_e_Å": -0.15}]}, "structures": {"about": "Positions in Å of the reacting groups and the atoms that hold them, with the vacuum along +z. The minima and saddles are r²SCAN+rVV10's. The slab is periodic in its plane, so two bonded atoms may be printed a cell apart.", "the path's start": "O79 5.21 10.28 12.46; O89 3.11 11.17 13.70; O94 7.26 11.29 14.24; Zr98 8.44 9.50 14.34; Zr100 5.27 10.68 14.40; Zr104 4.96 7.24 14.80; O107 4.86 12.64 14.79; O109 6.53 8.93 14.97; O113 4.00 9.17 15.11; F127 5.76 10.00 18.34; H128 6.29 9.59 17.70", "the path's end": "O79 5.22 10.29 12.49; O89 3.11 11.17 13.76; O94 7.27 11.25 14.19; Zr98 8.55 9.52 14.29; Zr100 5.24 10.81 14.54; Zr104 4.93 7.15 14.80; O107 4.83 12.76 14.68; O109 6.71 8.77 15.18; O113 4.08 9.09 15.00; F127 5.70 10.71 16.51; H128 6.48 9.29 15.99"}, "notes_on_the_results": {"doubts": ["Every OH bridges two Zr, whereas half of those on the like face of HfO₂ are terminal, so the two differ in their sites as well as their cation."]}, "run_times": ["search for the step's paths with the learned potential PET-MAD and D3(BJ) (128 atoms): 2,883 s on 16 vCPUs (AMD EPYC).", "starts for a second search with the learned potential PET-MAD and D3(BJ) (128 atoms): 345 s on 8 vCPUs (AMD EPYC).", "searches for saddles and their ends with a learned potential, and not DFT (128 atoms): 13 s on one shared H100.", "single points on a second search's paths with the learned potential PET-MAD and D3(BJ) (128 atoms): 112 s on 4 vCPUs (AMD EPYC).", "r²SCAN+rVV10 relaxation in VASP, with the learned potential PET-MAD choosing the steps, 7 runs (126 to 128 atoms): 518 to 3,363 s each on 32 vCPUs (AMD EPYC, Intel Xeon).", "r²SCAN+rVV10 single point in VASP, after a rough start in RPBE, 9 runs (126 to 128 atoms): 324 to 621 s each on 32 vCPUs (AMD EPYC).", "r²SCAN+rVV10 relaxation of a molecule in VASP, with the learned potential PET-MAD choosing the steps (2 atoms): 112 s on 8 vCPUs (AMD EPYC).", "r²SCAN+rVV10 single point of a molecule in VASP, after a rough start in RPBE (2 atoms): 94 s on 8 vCPUs (AMD EPYC).", "r²SCAN+rVV10 search for saddles and their ends in VASP, with the learned potential PET-MAD choosing the steps (128 atoms): 2,970 s on 32 vCPUs (AMD EPYC).", "search for the lowest product with the learned potential PET-MAD and D3(BJ) (128 atoms): 332 s on 16 vCPUs (Intel Xeon).", "rev-vdW-DF2 single point in VASP, after a rough start in RPBE, 4 runs (126 to 128 atoms): 273 to 576 s each on 16 vCPUs (AMD EPYC, Intel Xeon).", "RPBE single point in VASP, after a rough start in RPBE, 4 runs (126 to 128 atoms): 297 to 509 s each on 16 vCPUs (AMD EPYC).", "HSE06-D3(BJ) single point in VASP, after a rough start in RPBE, 4 runs (126 to 128 atoms): 986 to 1,395 s each on 32 vCPUs (AMD EPYC).", "rev-vdW-DF2 single point of a molecule in VASP, after a rough start in RPBE (2 atoms): 34 s on 8 vCPUs (AMD EPYC).", "RPBE single point of a molecule in VASP, after a rough start in RPBE (2 atoms): 20 s on 8 vCPUs (AMD EPYC).", "HSE06-D3(BJ) single point of a molecule in VASP, after a rough start in RPBE (2 atoms): 30 s on 8 vCPUs (AMD EPYC).", "r²SCAN+rVV10 force constants by finite differences in VASP, 3 runs (126 to 128 atoms): 5,707 to 10,216 s each on 32 vCPUs (AMD EPYC).", "r²SCAN+rVV10 force constants by finite differences in VASP (2 atoms): 263 s on 8 vCPUs (AMD EPYC)."]}